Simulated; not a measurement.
{"formula": "Na2H4TeO6", "space_group": "C2/c", "property": "effective masses", "method": {"name": "r²SCAN+rVV10 without spin–orbit coupling or phonons, as the bare bands' conductivity masses, averaged over each edge's carriers at 300 K", "program": "The DFT code and BoltzTraP2 26.3.1", "known_error": "We have no test on bands as narrow as its holes', whose masses depend strongly on the functional, and whose real carriers often hop as small polarons, while in our tests the electrons' masses of 12 semiconductors were 8% off HSE06's."}, "notes": ["The layers lie in the ab plane.", "A carrier's mass is the harmonic mean over directions.", "The distance to the next band is the least at one k-point, among the states within 0.1 eV of the edge.", "Values are capped at 50 mₑ. A heavier mass is only rough, and the interpolation's noise can make it far too light.", "Coordinates of k are in the reciprocal axes of the conventional cell.", "The remaining notes are on the crystal's structure and ground state.", "The gap in r²SCAN+rVV10 is typically 20 to 30% too narrow, by our tests."], "caution": "Some of these results are doubtful; see the notes after them.", "values": {"electron_mass_mₑ": 0.54, "electron_masses_by_direction_mₑ": {"normal to the ab plane": 0.53, "along a": 0.54, "along b": 0.56}, "electron_mass_within_layers_mₑ": 0.55, "electron_density_of_states_mass_mₑ": 0.53, "effective_density_of_conduction_states_at_300_K_per_cm3": 9.8e+18, "conduction_bottom_at": "Γ", "distance_to_the_next_conduction_band_eV": 1.39, "hole_mass_mₑ": 28, "hole_masses_by_direction_mₑ": {"at 3° from [10−1]": 17, "along b": 37, "at 21° from [101]": "over 50"}, "hole_mass_within_layers_mₑ": 32, "hole_density_of_states_mass_mₑ": 26, "effective_density_of_valence_states_at_300_K_per_cm3": 3.4e+21, "valence_top_at": "near k = (0.23, 0.99, 0.35)", "distance_to_the_next_valence_band_eV": 0.0}, "structure": {"cell": {"a": 5.781, "b": 10.113, "c": 8.969, "beta": 94.61}, "sites": [["Na", "4e", 0, 0.1374, 0.25], ["Na", "4e", 0, 0.7987, 0.25], ["H", "8f", 0.0555, 0.3474, 0.0263], ["H", "8f", 0.2399, 0.0525, 0.5239], ["Te", "4e", 0, 0.4781, 0.25], ["O", "8f", 0.1202, 0.3321, 0.1308], ["O", "8f", 0.1263, 0.3954, 0.6275], ["O", "8f", 0.202, 0.0345, 0.6286]], "relaxed_in": "r²SCAN+rVV10", "starting_structure": "a calculated one from the Open Quantum Materials Database"}, "ground_state": {"method": "r²SCAN+rVV10", "program": "dft", "energy_above_hull_meV_per_atom": 0, "magnetic_order": "none"}, "notes_on_the_results": {"notes": ["Holes, whose edge lies at a point near k = (0.23, 0.99, 0.35): 16.6 mₑ at 3° from [10−1], 37.2 along b and 55 at 21° from [101], with a harmonic mean of 28.5. Within the layers the mass runs from 28.5 mₑ along a to 37.2 along b, with a harmonic mean of 32.3. Their density-of-states mass, with all bands and valleys, is 26.2 mₑ. At the edge's own wavevector, the next band lies 0.02 eV lower. Among the states within 0.1 eV of the edge, that vertical distance falls to zero.", "HSE06 puts the valence top at zone-boundary point k = (0, 1, 0), so the holes' masses may differ from these."]}, "run_times": {"this_property": ["r²SCAN+rVV10 single point with band energies, 5 runs (26 atoms, 40 k-points): from 9 s (bands at 187 k-points) to 31 s (bands at 320 k-points) on 16 vCPUs, summing to 79 s.", "r²SCAN+rVV10 single point with band energies (26 atoms, 40 k-points, bands at 1 k-point): 14 s on 4 vCPUs (Intel Xeon).", "BoltzTraP2, band interpolation and Boltzmann transport (26 atoms, 5 bands, 336 irreducible k-points): 8 s on 4 vCPUs (AMD EPYC).", "Together these used 23 vCPU-minutes."]}}